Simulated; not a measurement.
{"formula": "La3ScGa2", "space_group": "Ibam", "property": "magnetic ground state among collinear orders", "method": {"name": "r²SCAN", "program": "dft", "known_error": "On metals with no moment on V to Ni or in an f shell in our tests, it told rightly whether a magnet has a net moment or is an antiferromagnet in 4 of 7, gave moments to 7 of 18 that have no magnetic order, and made weak magnets' moments several times too large. Its competing phases and elements may have used any of our builds. Put on one zero, their energies agreed within 0.13 meV per atom in nine of ten, but about one magnetic run in fifty ended in another state."}, "notes": ["The moments are spins alone, and a site's is that within a sphere whose radius is about 0.4 of its atom's shortest bond.", "A label such as La1 counts that element's sites, in the structure's order.", "The polarisation is averaged over about 0.1 eV."], "caution": "Some of these results are doubtful; see the notes after them.", "structure": {"cell": {"a": 6.616, "b": 16.095, "c": 6.526}, "sites": [["La", "4a", 0, 0, 0.25], ["La", "8j", 0.2407, 0.3185, 0], ["Sc", "4b", 0.5, 0, 0.25], ["Ga", "8j", 0.2259, 0.6232, 0]], "relaxed_in": "r²SCAN", "starting_structure": "a calculated one from the Alexandria database"}, "values": {"magnetic_order": "ferromagnetic", "kind_of_order_is_decided_in_this_method": true, "net_moment_μB_per_formula_unit": 2.14, "magnetisation_T": 0.14, "site_moments_μB": {"La1": 0.25, "La2": 0.2, "Sc": 0.38, "Ga": -0.07}, "spin_polarisation_at_fermi_level_percent": 70, "list_of_orders": [{"order": "parallel spins", "energy_meV_per_magnetic_atom": 0}, {"order": "spins opposed in all of the La2–La2 pairs at 6.65 Å (0.2 μB on only 2/3 of the La and no moment on Sc)", "energy_meV_per_magnetic_atom": 13.4}, {"order": "another order (0.2 μB on only 1/3 of the La)", "energy_meV_per_magnetic_atom": 15.8}]}, "ground_state": {"method": "r²SCAN", "program": "dft", "energy_above_hull_meV_per_atom": 54}, "notes_on_the_results": {"notes": ["By their coarse meshes of k-points, the list's energies can be several meV off.", "DFT often gives a metal weak moments that the real one lacks, so this one's may not be real.", "This is the lowest state found from 22 collinear starts. The list's distances and energies, per La or Sc atom, are from rougher runs with fewer k-points, on the structure relaxed from parallel spins. With the two compared states relaxed and with the full k-points, the best other state lies 12.5 meV per La or Sc atom higher. The list leaves out further states, from +19.0 up."]}}